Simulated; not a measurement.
{"material": "amorphous Sn₆₇Ga₁₂W₁₁Zn₁₀ oxide", "family": "amorphous oxide semiconductors", "design": {"base": "Sn", "second": "Zn", "second_percent": 10, "third": "W", "third_percent": 11, "fourth": "Ga", "fourth_percent": 12}, "nominal_atomic_percent": {"Ga": 4.07, "O": 66.1, "Sn": 22.71, "W": 3.73, "Zn": 3.39}, "method": "The learned potential PET-MAD-S 1.6 cooled 6 melts of about 100 atoms (starting temperature 3400 to 3800 K) at 75 to 84 K/ps, with its pressure corrected to DFT's, to 45% of their starting temperature, and then to 300 K in a few ps. r²SCAN+rVV10 then relaxed each glass's atoms and volume at 0 K. Springs kept the hot anions from pairing. So fast a quench leaves more disorder than a real glass has, and the composition may really crystallise or unmix. VASP then calculated the cells in r²SCAN+rVV10 at one k-point, without spin. A cell counts as relaxed if no force is over 0.15 eV/Å. A learned potential proposes how the ions follow a strain or a field, and directions in which it slides are pinned. That can leave one cell's modulus a fifth too high. The moduli are Voigt's averages, an upper bound. Neighbours are counted within 1.32 times the cation's usual distance to its three nearest anions, and their means are over the cations. The mean bond length averages each kind of bond's median. The formation energy is from the elements' crystals and molecules, whose runs had their own cutoff and k-meshes, with no correction. The electrons' responses are plain r²SCAN's. ε∞ is from our DFT code, by perturbation theory on a 3×3×3 mesh, with the cells as VASP had relaxed them. The ions' part of κ is VASP's, with Born charges from a finite field at one k-point. The spectrum is VASP's, of independent electrons on a 3×3×3 mesh, with the empty bands raised by HSE06's shift. Tauc's line is fitted where α is 30,000 to 200,000 per cm, and no gap is given where it ends well below the cells' lowest transitions. The index is at 633 nm, from our DFT code's ε∞, with that spectrum's dispersion.", "check_against_measurements": {"summary": "Against measurements on dense films and bulk glasses of oxides and oxynitrides, this method's mean error, and its root-mean-square error in a change, were: density 1% low and 5% (45 cases); Young's modulus 18% low and 21% (29 cases); index 1% high and 3% (34 cases); dielectric constant κ 3% low and 37% (76 cases); Tauc gap 13% low and 23% (31 cases, and 1 with no value). Over amorphous materials of all sorts, they were 1% high and 2% for 50 bond lengths, and 1% high and 13% for 53 coordination numbers. No formation energy or thermal conductivity was compared. Those cases had ε∞ from VASP's finite field at one k-point, so the index and κ with our DFT code's ε∞ haven't been compared with measurements.", "properties": {"density": {"bar": "met", "least_change_taken_as_resolved": "12%"}, "Young's modulus": {"bar": "missed, with an error in a change of 21% (23% among films), against a bar of 11% and 64% for predicting no change", "least_change_taken_as_resolved": "26%"}, "refractive index": {"bar": "missed, with an error in a change of 4.1% among films, against a bar of 3.5% and 19% for predicting no change", "least_change_taken_as_resolved": "7%"}, "dielectric constant κ": {"bar": "missed, with an error in a change of 37% (45% among films), against a bar of 15% and 90% for predicting no change", "least_change_taken_as_resolved": "57%"}, "mean bond length": {"bar": "missed, with an error in a change of 2.7% among films, against a bar of 2% and 22% for predicting no change", "least_change_taken_as_resolved": "4%"}, "mean coordination number": {"bar": "missed, with an error in a change of 13% (15% among films), against a bar of 10% and 69% for predicting no change", "least_change_taken_as_resolved": "17%"}}}, "density_g_per_cm3": {"mean": 6.537, "standard_error": 0.076, "cells": 6}, "youngs_modulus_gpa": {"mean": 105.76, "standard_error": 8.622, "cells": 6}, "refractive_index": {"mean": 2.126, "standard_error": 0.008, "cells": 4}, "static_dielectric_constant": {"mean": 15.96, "standard_error": 0.431, "cells": 4}, "tauc_gap_ev": {"mean": 2.823, "standard_error": 0.026, "cells": 4}, "mean_coordination": {"mean": 5.583, "standard_error": 0.079, "cells": 6}, "mean_bond_length_angstrom": {"mean": 2.022, "standard_error": 0.005, "cells": 6}, "formation_energy_ev_per_atom": {"mean": -1.814, "standard_error": 0.006, "cells": 6}, "reuss_lower_bound_on_youngs_modulus_gpa": 91.336, "neighbours": {"Ga": {"O": {"number": 4.708, "median_distance_angstrom": 1.904}}, "O": {"Ga": {"number": 0.283, "median_distance_angstrom": 1.904}, "Sn": {"number": 2.013, "median_distance_angstrom": 2.063}, "W": {"number": 0.321, "median_distance_angstrom": 1.874}, "Zn": {"number": 0.238, "median_distance_angstrom": 2.009}}, "Sn": {"O": {"number": 5.861, "median_distance_angstrom": 2.063}}, "W": {"O": {"number": 5.565, "median_distance_angstrom": 1.874}}, "Zn": {"O": {"number": 4.75, "median_distance_angstrom": 2.009}}}, "spectrum": {"note": "Near and below the gap it includes the defect states that so fast a quench leaves.", "photon_energy_ev": [1.8, 2.3, 2.8, 3.3, 3.8, 4.3, 4.8, 5.3, 5.8], "epsilon_2": [0.0, 0.0, 0.027, 0.179, 0.6, 0.987, 1.464, 2.149, 2.732]}, "notes_on_the_results": {"remarks": ["HSE06's highest filled and lowest empty levels at Γ, which may be a defect's, lie 2.71, 2.56, 2.59, 2.45 eV apart in the cells. It puts the six levels on each side of the gap 1.13 eV further apart, on average, than r²SCAN does.", "Tauc's line is fitted to the cells' mean r²SCAN spectrum of independent electrons, raised by that much, where α is 30,000 to 200,000 cm⁻¹. α first reaches 10,000 cm⁻¹ at 3.15 eV and 100,000 cm⁻¹ at 4.40 eV.", "The cells' own indices are 2.106, 2.135, 2.121, 2.142, and those cells' mean density is 6.566 g/cm³."]}, "run_times": ["r²SCAN response to a field in our DFT code, 4 runs (99 to 103 atoms): 30 to 37 s each on one H100."]}